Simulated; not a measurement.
{"formula": "ScZrRh", "space_group": "Cmcm", "property": "plasma frequency and Fermi velocity", "method": {"name": "r²SCAN", "program": "The DFT code and BoltzTraP2 26.3.1", "known_error": "In our tests on 28 metals, its plasma frequencies missed the measured ones by 13% in the median and were mostly too high, most of all in the magnets Fe and FeSn, at 1.7 and 2.6 times the measured."}, "notes": ["BoltzTraP2 interpolated the bands from 770 irreducible k-points. The sums over the Fermi surface are at 300 K, without spin–orbit coupling. The plasma frequency is Drude's, unscreened. All electrons are taken to have one mean free path λ, which isn't calculated. Correlations that make electrons heavier are left out."], "values": {"plasma_frequency_eV": 3.96, "rms_fermi_velocity_1e5_m_per_s": 4.1, "resistivity_times_mean_free_path_1e-16_ohm_m2": 14.0, "lowest_plasma_frequency_eV": 2.56, "highest_plasma_frequency_eV": 5.01, "resistivity_times_mean_free_path_along_best_axis_1e-16_ohm_m2": 9.03, "resistivity_times_mean_free_path_along_worst_axis_1e-16_ohm_m2": 32.6}, "structure": {"cell": {"a": 3.342, "b": 14.271, "c": 4.777}, "sites": [["Sc", "4c", 0, 0.0751, 0.25], ["Zr", "4c", 0, 0.7705, 0.25], ["Rh", "4c", 0, 0.4212, 0.25]], "relaxed_in": "r²SCAN", "starting_structure": "a calculated one from the Alexandria database"}, "ground_state": {"method": "r²SCAN", "program": "dft", "energy_above_hull_meV_per_atom": 67, "magnetic_order": "none"}, "notes_on_the_results": {"notes": ["The plasma frequency is 5.01 eV along a, 3.92 along c and 2.56 along b, with a root mean square of 3.96. On their own k-mesh, these sums have 0.68 states per eV and atom at the Fermi level.", "The resistivity times λ is 9.03 × 10⁻¹⁶ Ω m² along a, 13.6 along c and 32.6 along b, with a harmonic mean of 14.0."]}, "run_times": {"this_property": ["r²SCAN single point with band energies (6 atoms, 360 k-points, bands at 144 k-points): 19 s on 4 vCPUs (AMD EPYC).", "r²SCAN single point with band energies, 4 runs (6 atoms, 360 k-points): from 8 s (bands at 307 k-points) to 12 s (bands at 770 k-points) on 16 vCPUs (AMD EPYC), summing to 39 s.", "BoltzTraP2, band interpolation and Boltzmann transport, 3 runs (6 atoms, 6 bands): from 4 s (144 irreducible k-points) to 7 s (770 irreducible k-points) on 4 vCPUs (Intel Xeon), summing to 16 s.", "Together these used 13 vCPU-minutes."]}}